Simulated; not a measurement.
{"formula": "Pd3Si", "space_group": "Pnma", "property": "dilute substitutional solute", "of": {"solute": "Rh"}, "method": {"name": "r²SCAN supercell, relaxed in a fixed cell and corrected for its strain", "program": "dft", "known_error": "In pure non-magnetic metals, plain r²SCAN missed 22 measured heats of solution by 0.13 eV on average and up to 0.5, 32 changes of volume by 0.6 Å³ and up to 3.8, with transition metals' the worst, and 18 bindings with a vacancy by 0.07 eV and up to 0.2, and all three heats at saturation were 0.3 to 0.7 eV too high; no compound was checked."}, "notes": ["One atom of Rh took the place of one of Pd or Si in a supercell of 64 atoms that repeats every 10.6 Å, and the atoms were relaxed in the fixed cell. Each of three unlike sites was calculated.", "An element's sites are numbered in the order in which the structure lists them."], "caution": "The crystal's structure or ground state is in some doubt; see the notes after the results.", "structure": {"cell": {"a": 5.829, "b": 7.549, "c": 5.276}, "sites": [["Pd", "4c", 0.0055, 0.25, 0.0973], ["Pd", "8d", 0.1777, 0.0525, 0.6759], ["Si", "4c", 0.393, 0.25, 0.9692]], "relaxed_in": "r²SCAN", "starting_structure": "a calculated one from the Materials Project"}, "values": {"replaces": "Pd", "site": ["Pd", "8d", 0.1777, 0.0525, 0.6759], "heat_of_solution_from_its_element_eV": -0.19, "chemical_potential_of_the_replaced_atom_for_that_heat_from_its_element_eV": -0.38, "heat_of_solution_at_saturation_eV": 0.13, "change_of_volume_Å3_per_solute_atom": -1.4}, "ground_state": {"method": "r²SCAN", "program": "dft", "energy_above_hull_meV_per_atom": 0, "magnetic_order": "none"}, "notes_on_the_results": {"notes": ["Its heat of solution on Pd2 is −0.19 eV, counted from fcc Rh (space group Fm-3m), so dissolving it gives off heat. That is for the growth of the host that favours the solute most, with a chemical potential, counted from the element at 0 K, of −0.38 eV for Pd, in equilibrium with solid Pd₂Si from the Materials Project. The heat would be −0.11 eV on Pd1 and 1.89 eV on Si, in the growth that favours each. So those differences needn't be site preferences. The Rh prefers the site of Pd2 to that of Si by 3.12 eV where the host is grown poorest in Pd, and the site of Pd2 to that of Si by 1.73 eV where it is poorest in Si. At saturation the heat on Pd2 is 0.13 eV, with chemical potentials, counted from the elements at 0 K, of 0.00 eV for Rh and −0.06 eV for Pd, in equilibrium with elemental Rh and solid Rh₂Si from the Materials Project. The higher the heat at saturation, the less dissolves.", "With the Rh on Pd2, relaxing moves the nearest atoms: 3 Si by 0.07 Å inwards; 2 Pd by 0.01 Å inwards on average. The Rh ends 0.03 Å off the site, and as nearest neighbours has 3 Si at 2.29 to 2.49 Å and 2 Pd at 2.80 Å. By the cell's stress and the host's bulk modulus, each atom of Rh would shrink the crystal by 1.4 Å³, or 10% of a mean atom's volume. The Rh has next to no moment.", "On Pd1 the Rh would change the volume by −1.2 Å³, has next to no moment, and has 2 Si at 2.29 to 2.33 Å and 4 Pd at 2.78 Å. On Si it would change the volume by +5.0 Å³, has a moment of 1.05 μB, and has 9 Pd at 2.52 to 2.90 Å.", "No site between the atoms was calculated. Each cell was relaxed again after the Rh had been pushed 0.3 Å off its place, so that no symmetry could hold it. That gained no more than 0.02 eV. A lower form may still have been missed. Zero-point motion and the entropy of vibrations are left out.", "The remaining notes are on the crystal's structure and ground state.", "Learned potentials relaxed some other structures of this formula and put them higher, and DFT didn't calculate them, so one may still be lower."]}, "run_times": {"this_property": ["Choice of a supercell: 2 s on 16 vCPUs (AMD EPYC).", "r²SCAN single point (16 atoms, 576 k-points): 17 s on 16 vCPUs (AMD EPYC).", "r²SCAN single point, 8 runs: from 11 s (16 atoms, 576 k-points) to 7.0 min (64 atoms, 144 k-points, spin-polarised) on 16 vCPUs (AMD EPYC), summing to 22 min.", "r²SCAN relaxation in a fixed cell, 10 runs (64 atoms, 3×3×3 k-mesh): from 62 s (4 steps) to 6.4 min (spin-polarised, 5 steps) on 16 vCPUs (AMD EPYC), summing to 20 min.", "Together these used 11 vCPU-hours.", "Its runs, timed or not, include those on the perfect crystal, but not any shared ones behind its elements' energies and its competing phases."]}}